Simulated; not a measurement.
{"formula": "In3SbS6", "space_group": "P2_1/m", "property": "infrared spectrum", "method": {"name": "r²SCAN+rVV10, from the harmonic vibrations at Γ and the Born charges, with the response to a field in r²SCAN", "program": "dft", "known_error": "In our tests of r²SCAN on 200 measured infrared and Raman lines of 41 crystals, half of the frequencies were within 1.6% and nine in ten within 7%, soft ones worst, but no intensity was compared with a measurement."}, "notes": ["By symmetry, the optical modes are 20Ag + 10Bg, seen in Raman spectra alone; and 9Au + 18Bu, seen in infrared spectra alone.", "Only a few kinds of bond are examined in naming a mode's motion, so it may also stretch others.", "The lines are at their harmonic, transverse frequencies, and a negative one is imaginary. Stability away from Γ wasn't calculated. Intensities are areas, averaged over directions and for a mole of the formula as it's written. A relative one has the largest as 100, and is null where symmetry forbids the line. Brackets give the direction of the field that is absorbed. Only the main shares of the kinetic energy are given.", "The values leave out spin–orbit coupling.", "The remaining notes are on the crystal's structure and ground state.", "The gap in r²SCAN+rVV10 is typically 20 to 30% too narrow, by our tests."], "caution": "Some of these results are doubtful; see the notes after them.", "values": {"infrared_active_lines": 27, "strongest_line_cm-1": null, "as_calculated_for_the_unstable_structure": {"strongest_line_cm-1": 81, "its_intensity_km_per_mol": 1169, "total_intensity_km_per_mol": 5701, "highest_polar_longitudinal_frequency_cm-1": 361, "lines": [{"frequency_cm-1": -21, "symmetry": "Bg", "relative_intensity": null, "raman_active": true, "kinetic_energy": "Sb 84%"}, {"frequency_cm-1": -9, "symmetry": "Au (∥ b)", "relative_intensity": 81, "raman_active": false, "kinetic_energy": "Sb 42%, S 29%, In 29%"}, {"frequency_cm-1": 25, "symmetry": "Bu (⊥ b)", "relative_intensity": 2, "raman_active": false, "kinetic_energy": "In 72%, S 25%"}, {"frequency_cm-1": 43, "symmetry": "Ag", "relative_intensity": null, "raman_active": true, "kinetic_energy": "In 77%, S 16%"}, {"frequency_cm-1": 44, "symmetry": "Au (∥ b)", "relative_intensity": 0, "raman_active": false, "kinetic_energy": "In 48%, Sb 38%"}, {"frequency_cm-1": 48, "symmetry": "Bg", "relative_intensity": null, "raman_active": true, "kinetic_energy": "In 74%, S 16%"}, {"frequency_cm-1": 49, "symmetry": "Bu (⊥ b)", "relative_intensity": 2, "raman_active": false, "kinetic_energy": "In 48%, S 27%, Sb 25%"}, {"frequency_cm-1": 53, "symmetry": "Ag", "relative_intensity": null, "raman_active": true, "kinetic_energy": "In 60%, Sb 22%, S 18%"}, {"frequency_cm-1": 53, "symmetry": "Au (∥ b)", "relative_intensity": 1, "raman_active": false, "kinetic_energy": "In 83%, S 16%"}, {"frequency_cm-1": 57, "symmetry": "Ag", "relative_intensity": null, "raman_active": true, "kinetic_energy": "In 82%, S 17%"}, {"frequency_cm-1": 60, "symmetry": "Bu (⊥ b)", "relative_intensity": 7, "raman_active": false, "kinetic_energy": "In 58%, Sb 22%, S 20%"}, {"frequency_cm-1": 74, "symmetry": "Bg", "relative_intensity": null, "raman_active": true, "kinetic_energy": "In 85%"}, {"frequency_cm-1": 75, "symmetry": "Bg", "relative_intensity": null, "raman_active": true, "kinetic_energy": "In 79%, S 17%"}, {"frequency_cm-1": 81, "symmetry": "Au (∥ b)", "relative_intensity": 100, "raman_active": false, "kinetic_energy": "S 73%, In 27%", "motion": "stretches Sb–S and In–S"}, {"frequency_cm-1": 82, "symmetry": "Ag", "relative_intensity": null, "raman_active": true, "kinetic_energy": "In 64%, Sb 23%"}, {"frequency_cm-1": 83, "symmetry": "Bu (⊥ b)", "relative_intensity": 3, "raman_active": false, "kinetic_energy": "In 66%, S 23%"}, {"frequency_cm-1": 96, "symmetry": "Bu (⊥ b)", "relative_intensity": 9, "raman_active": false, "kinetic_energy": "Sb 37%, S 33%, In 30%"}, {"frequency_cm-1": 110, "symmetry": "Ag", "relative_intensity": null, "raman_active": true, "kinetic_energy": "In 50%, S 45%"}, {"frequency_cm-1": 111, "symmetry": "Ag", "relative_intensity": null, "raman_active": true, "kinetic_energy": "In 40%, Sb 40%, S 19%"}, {"frequency_cm-1": 114, "symmetry": "Bu (⊥ b)", "relative_intensity": 1, "raman_active": false, "kinetic_energy": "In 55%, S 42%"}, {"frequency_cm-1": 128, "symmetry": "Ag", "relative_intensity": null, "raman_active": true, "kinetic_energy": "S 35%, Sb 34%, In 31%"}, {"frequency_cm-1": 133, "symmetry": "Ag", "relative_intensity": null, "raman_active": true, "kinetic_energy": "Sb 45%, In 39%, S 15%"}, {"frequency_cm-1": 154, "symmetry": "Au (∥ b)", "relative_intensity": 1, "raman_active": false, "kinetic_energy": "S 92%", "motion": "stretches In–S"}, {"frequency_cm-1": 165, "symmetry": "Bg", "relative_intensity": null, "raman_active": true, "kinetic_energy": "S 99%", "motion": "stretches In–S"}, {"frequency_cm-1": 165, "symmetry": "Bu (⊥ b)", "relative_intensity": 27, "raman_active": false, "kinetic_energy": "S 66%, Sb 21%"}, {"frequency_cm-1": 177, "symmetry": "Ag", "relative_intensity": null, "raman_active": true, "kinetic_energy": "S 76%, In 24%"}, {"frequency_cm-1": 192, "symmetry": "Bu (⊥ b)", "relative_intensity": 25, "raman_active": false, "kinetic_energy": "S 68%, In 20%"}, {"frequency_cm-1": 192, "symmetry": "Bg", "relative_intensity": null, "raman_active": true, "kinetic_energy": "S 97%", "motion": "stretches Sb–S and In–S"}, {"frequency_cm-1": 204, "symmetry": "Ag", "relative_intensity": null, "raman_active": true, "kinetic_energy": "S 68%, In 32%"}, {"frequency_cm-1": 213, "symmetry": "Bg", "relative_intensity": null, "raman_active": true, "kinetic_energy": "S 96%", "motion": "stretches Sb–S"}, {"frequency_cm-1": 219, "symmetry": "Au (∥ b)", "relative_intensity": 10, "raman_active": false, "kinetic_energy": "S 96%", "motion": "stretches Sb–S"}, {"frequency_cm-1": 219, "symmetry": "Ag", "relative_intensity": null, "raman_active": true, "kinetic_energy": "S 79%, In 18%", "motion": "stretches In–S"}, {"frequency_cm-1": 223, "symmetry": "Bu (⊥ b)", "relative_intensity": 58, "raman_active": false, "kinetic_energy": "S 73%, In 20%", "motion": "stretches In–S"}, {"frequency_cm-1": 228, "symmetry": "Ag", "relative_intensity": null, "raman_active": true, "kinetic_energy": "S 87%", "motion": "stretches In–S"}, {"frequency_cm-1": 234, "symmetry": "Bu (⊥ b)", "relative_intensity": 26, "raman_active": false, "kinetic_energy": "S 82%", "motion": "stretches In–S"}, {"frequency_cm-1": 241, "symmetry": "Au (∥ b)", "relative_intensity": 38, "raman_active": false, "kinetic_energy": "S 78%, In 22%", "motion": "stretches In–S"}, {"frequency_cm-1": 243, "symmetry": "Bu (⊥ b)", "relative_intensity": 15, "raman_active": false, "kinetic_energy": "S 88%", "motion": "stretches In–S"}, {"frequency_cm-1": 247, "symmetry": "Bg", "relative_intensity": null, "raman_active": true, "kinetic_energy": "S 80%, In 20%", "motion": "stretches In–S"}, {"frequency_cm-1": 255, "symmetry": "Bu (⊥ b)", "relative_intensity": 38, "raman_active": false, "kinetic_energy": "S 81%, In 19%", "motion": "stretches In–S"}, {"frequency_cm-1": 259, "symmetry": "Ag", "relative_intensity": null, "raman_active": true, "kinetic_energy": "S 87%"}, {"frequency_cm-1": 262, "symmetry": "Au (∥ b)", "relative_intensity": 13, "raman_active": false, "kinetic_energy": "S 85%", "motion": "stretches In–S"}, {"frequency_cm-1": 264, "symmetry": "Bg", "relative_intensity": null, "raman_active": true, "kinetic_energy": "S 87%", "motion": "stretches In–S"}, {"frequency_cm-1": 265, "symmetry": "Au (∥ b)", "relative_intensity": 0, "raman_active": false, "kinetic_energy": "S 87%", "motion": "stretches In–S"}, {"frequency_cm-1": 267, "symmetry": "Bu (⊥ b)", "relative_intensity": 3, "raman_active": false, "kinetic_energy": "S 76%, In 23%", "motion": "stretches In–S"}, {"frequency_cm-1": 269, "symmetry": "Ag", "relative_intensity": null, "raman_active": true, "kinetic_energy": "S 85%", "motion": "stretches In–S"}, {"frequency_cm-1": 285, "symmetry": "Bg", "relative_intensity": null, "raman_active": true, "kinetic_energy": "S 89%", "motion": "stretches In–S"}, {"frequency_cm-1": 287, "symmetry": "Bu (⊥ b)", "relative_intensity": 5, "raman_active": false, "kinetic_energy": "S 92%", "motion": "stretches In–S"}, {"frequency_cm-1": 289, "symmetry": "Ag", "relative_intensity": null, "raman_active": true, "kinetic_energy": "S 91%", "motion": "stretches In–S"}, {"frequency_cm-1": 290, "symmetry": "Ag", "relative_intensity": null, "raman_active": true, "kinetic_energy": "S 93%"}, {"frequency_cm-1": 296, "symmetry": "Ag", "relative_intensity": null, "raman_active": true, "kinetic_energy": "S 95%", "motion": "stretches Sb–S and In–S"}, {"frequency_cm-1": 296, "symmetry": "Bu (⊥ b)", "relative_intensity": 3, "raman_active": false, "kinetic_energy": "S 89%", "motion": "stretches In–S"}, {"frequency_cm-1": 302, "symmetry": "Bu (⊥ b)", "relative_intensity": 6, "raman_active": false, "kinetic_energy": "S 80%, In 17%", "motion": "stretches In–S"}, {"frequency_cm-1": 306, "symmetry": "Ag", "relative_intensity": null, "raman_active": true, "kinetic_energy": "S 87%", "motion": "stretches In–S"}, {"frequency_cm-1": 312, "symmetry": "Ag", "relative_intensity": null, "raman_active": true, "kinetic_energy": "S 83%, In 16%", "motion": "stretches In–S"}, {"frequency_cm-1": 321, "symmetry": "Bu (⊥ b)", "relative_intensity": 5, "raman_active": false, "kinetic_energy": "S 85%", "motion": "stretches Sb–S"}, {"frequency_cm-1": 353, "symmetry": "Bu (⊥ b)", "relative_intensity": 8, "raman_active": false, "kinetic_energy": "S 92%", "motion": "stretches In–S"}, {"frequency_cm-1": 359, "symmetry": "Ag", "relative_intensity": null, "raman_active": true, "kinetic_energy": "S 90%", "motion": "stretches In–S"}]}}, "structure": {"cell": {"a": 12.274, "b": 3.861, "c": 10.661, "beta": 114.55}, "sites": [["In", "2e", 0.0306, 0.25, 0.152], ["In", "2e", 0.3671, 0.25, 0.8963], ["In", "2e", 0.788, 0.25, 0.5088], ["Sb", "2e", 0.4086, 0.25, 0.3196], ["S", "2e", 0.0656, 0.25, 0.4003], ["S", "2e", 0.1086, 0.25, 0.9591], ["S", "2e", 0.4107, 0.25, 0.557], ["S", "2e", 0.5815, 0.25, 0.9187], ["S", "2e", 0.7469, 0.25, 0.2608], ["S", "2e", 0.7554, 0.25, 0.7298]], "relaxed_in": "r²SCAN+rVV10", "starting_structure": "a calculated one from the Alexandria database"}, "ground_state": {"method": "r²SCAN+rVV10", "program": "dft", "energy_above_hull_meV_per_atom": 32, "magnetic_order": "none"}, "notes_on_the_results": {"notes": ["The second strongest line, at 9i cm⁻¹, is 81% as strong as the strongest, so a small error could make them change places. No line or strength counts as a value, since the structure is unstable.", "The Born charges, as means over directions and each element's atoms, are 3.51 for In, 4.85 for Sb and −2.56 for S. A line's dipole needn't follow from the mean Born charges, since their principal values run from 2.40 to 4.52 for In, from 2.98 to 7.38 for Sb and from −4.92 to −1.18 for S.", "An imaginary frequency means that in r²SCAN+rVV10 the crystal would distort along that vibration. Moving the atoms along the vibration at 21i cm⁻¹ would lower the space group to P-1.", "The remaining notes are on the crystal's structure and ground state.", "The crystal's relaxation moved far from the starting structure.", "The crystal's strongest bonds, judged by their lengths, formed layers before its relaxation, and now form a three-dimensional network."]}, "run_times": {"this_property": ["r²SCAN+rVV10 finite-difference Γ-point phonons with their ground state (20 atoms, 40 k-points): 6.5 min on 16 vCPUs (Intel Xeon).", "r²SCAN DFPT permittivity and Born charges with their ground state (20 atoms, 40 k-points, further k-points of its own for the field's response): 2.0 min on 16 vCPUs (Intel Xeon).", "Together these used 2.2 vCPU-hours."]}}